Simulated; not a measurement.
{"formula": "MgAlF6", "space_group": "Fm-3m", "property": "magnetocrystalline anisotropy and orbital moments", "method": {"name": "r²SCAN with spin–orbit coupling, by second variation with a local stand-in for r²SCAN's exchange–correlation kernel in the spins' response", "program": "dft", "known_error": "On 20 ferromagnetic metals in our tests, given their measured structures and orders, it had the measured easy direction for 15 and the anisotropy constant within a factor of two for 10, but another order can reverse its sign."}, "notes": ["These values belong to the calculated collinear order, which may well not be the real one, and another order would have others.", "The finest k-mesh has 343 points, with 69 empty bands and a smearing of 0.1 eV.", "By its cubic symmetry the crystal has no anisotropy of second order.", "The remaining notes are on the crystal's structure and ground state.", "r²SCAN can give a metal moments that are too large, or that the real one lacks, and can choose the wrong order."], "caution": "The crystal's structure or ground state is in some doubt; see the notes after the results.", "values": {"anisotropy_constant_MJ_per_m3": null}, "structure": {"cell": {"a": 7.504}, "sites": [["Mg", "4a", 0, 0, 0], ["Al", "4b", 0.5, 0.5, 0.5], ["F", "24e", 0.2615, 0, 0]], "relaxed_in": "r²SCAN", "starting_structure": "a calculated one from the Alexandria database"}, "ground_state": {"method": "r²SCAN", "program": "dft", "energy_above_hull_meV_per_atom": 119, "magnetic_order": "ferromagnetic"}, "notes_on_the_results": {"notes": ["None of the figures below is given as a value, since it is an oxide or a halide that comes out as a metal, which is often false and then spoils the anisotropy.", "Spin–orbit coupling is added to the collinear state by second variation. In r²SCAN the spin moments within atomic spheres are F 0.16 μB. The net spin moment gives μ₀M = 0.11 T.", "Orbital moments within atomic spheres, in second variation, with the spins along a, and positive where parallel to the atom's spin: F 0.004 μB.", "The remaining notes are on the crystal's structure and ground state.", "The crystal's carriers and moments are those of holes in its anions' p bands. A functional without exact exchange spreads such holes too far, and so can a hybrid on the same symmetric structure. A real crystal would probably trap them, on single anions or in bonds between two, and not be a magnetic metal."]}, "run_times": {"this_property": ["r²SCAN single point with force-theorem magnetic anisotropy (8 atoms, 7×7×7 k-mesh, spin-polarised): 16 s on 4 vCPUs (AMD EPYC)."]}}